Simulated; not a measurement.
{"formula": "In7RhGeO8", "space_group": "F-43m", "property": "band gap", "method": {"name": "HSE06, without phonons or spin–orbit coupling, but for the values that name the coupling", "program": "dft"}, "structure": {"cell": {"a": 10.143}, "sites": [["In", "4a", 0, 0, 0], ["In", "24g", 0.4994, 0.25, 0.25], ["Rh", "4c", 0.25, 0.25, 0.25], ["Ge", "4b", 0.5, 0.5, 0.5], ["O", "16e", 0.6012, 0.6012, 0.6012], ["O", "16e", 0.8796, 0.8796, 0.8796]], "relaxed_in": "r²SCAN", "starting_structure": "a guess, made by putting other elements into another crystal's structure, and relaxing or resizing it with learned potentials"}, "values": {"band_gap_eV": 1.68, "gap_type": "indirect", "valence_top_at": "L", "conduction_bottom_at": "Γ", "least_direct_gap_eV": 1.74, "least_direct_gap_at": "Γ", "band_gap_with_spin_orbit_eV": 1.66}, "ground_state": {"method": "r²SCAN", "program": "dft", "energy_above_hull_meV_per_atom": 0, "band_gap_eV": 1.11, "magnetic_order": "none"}, "notes_on_the_results": {"notes": ["The gap with spin–orbit coupling is HSE06's, less the 0.02 eV that the coupling takes from the gap in r²SCAN on this structure."], "on_the_method": {"known_error": "In our tests on 13 compounds of Ru, Rh or Os without moments, to which it gave under 2.3 eV, HSE06's gap was always wider than the measured one, by 0.35 eV on average."}}, "run_times": {"this_property": ["HSE06 single point (17 atoms, 4×4×4 k-mesh): 27 s on 16 vCPUs (AMD EPYC).", "r²SCAN+SOC single point with band energies (17 atoms, 4×4×4 k-mesh, with a search for the band edges over many further k-points): 36 s on 16 vCPUs (AMD EPYC).", "Together these used 17 vCPU-minutes.", "Of these, the runs added for a study of the band edges with spin–orbit coupling (methods run: r²SCAN+SOC) used 9.6 vCPU-minutes.", "A calculation may also rest on runs that weren't added for it."]}}